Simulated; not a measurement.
{"formula": "Cr3C2", "space_group": "Pnma", "property": "the elastic constants, and the bulk, shear and Young's moduli, in HSE06+D3", "method": {"name": "small strains in HSE06, starting from the crystal as relaxed in HSE06+D3", "program": "dft", "run_in": "HSE06+D3", "in_general": "The crystal is relaxed in HSE06, with D3 dispersion if its ground state is in HSE06+D3 or has layers, chains or molecules, and strained slightly along each independent direction, in its magnetic order. Each cell's atoms are relaxed on a coarse k-mesh, and r²SCAN's change of stress on a fine one corrects for that, except in magnetic, correlated or nearly gapless insulators. The moduli are Hill's means at 0 K. The DFT code relaxes the crystal and each strained cell's atoms, and gives the stresses. Our own scripts combine them and fit the constants."}, "caution": "Some of these results are doubtful; see the notes after them.", "structure": {"cell": {"a": 5.569, "b": 2.755, "c": 11.565}, "sites": [["Cr", "4c", 0.0358, 0.25, 0.0972], ["Cr", "4c", 0.1682, 0.25, 0.7279], ["Cr", "4c", 0.3643, 0.25, 0.9288], ["C", "4c", 0.105, 0.25, 0.2951], ["C", "4c", 0.2242, 0.25, 0.5467]], "relaxed_in": "HSE06+D3", "starting_structure": "a measured one from the Crystallography Open Database"}, "values": {"bulk_modulus_in_HSE06+D3_in_GPa": null, "shear_modulus_in_HSE06+D3_in_GPa": null, "Young's_modulus_in_HSE06+D3_in_GPa": null}, "notes_on_the_results": {"notes": ["There are no reliable elastic constants in HSE06+D3. A strained cell lies 10.6 meV per atom lower than it would if its stress were linear in the strain, so the stresses give no reliable elastic constants. That can happen where a strain lets an open shell's orbitals or spins settle into another state, or where the crystal is near an instability.", "A linear fit to the stresses all the same gives, in GPa, C₁₁ = 147, C₁₂ = 90.6, C₁₃ = 137, C₂₂ = 612, C₂₃ = 100, C₃₃ = 438, C₄₄ = 212, C₅₅ = 164, C₆₆ = 230 (atoms relaxed under strains of about 2%, x along a and y in the plane of a and b). Hill's mean of those gives a bulk modulus of 174 GPa and a shear modulus of 151 GPa. These numbers may be far off, and don't count as results."]}, "run_times": {"this_calculation": ["r²SCAN+rVV10 relaxation in a fixed cell for the elastic constants, 7 runs (20 atoms, 1,155 k-points, spin-polarised): from 15 min to 50 min (both of those: 9 steps) on 16 vCPUs, summing to 3.1 h.", "HSE06+D3 relaxation in a fixed cell for the elastic constants, 7 runs (20 atoms, 24 k-points, spin-polarised): from 13 min (7 steps) to 37 min (9 steps) on 16 vCPUs, summing to 2.5 h.", "r²SCAN+rVV10 single point for the elastic constants, 13 runs (20 atoms, spin-polarised): from 1.8 min (24 k-points) to 3.2 min (30 k-points) on 4 vCPUs (Intel Xeon), summing to 31 min.", "r²SCAN+rVV10 single point for the elastic constants, 7 runs (20 atoms, 1,155 k-points, spin-polarised): 5.3 to 12 min each on 16 vCPUs (Intel Xeon), summing to 55 min.", "HSE06+D3 single point for the elastic constants, 6 runs (20 atoms, 30 k-points, spin-polarised): 11 to 18 min each on 16 vCPUs (Intel Xeon), summing to 86 min.", "Together these used 130 vCPU-hours."]}}